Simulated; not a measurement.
{"formula": "CdBe2Se3", "space_group": "Fdd2", "property": "Pockels effect", "method": {"name": "r²SCAN perturbation theory for χ⁽²⁾, the Raman tensors, the Born charges and the vibrations at Γ, in a clamped cell at 0 K and at low optical frequency", "program": "The DFT code, with our own scripts for combining those by Veithen, Gonze and Ghosez's formula", "known_error": "In our tests on ten bulk crystals with gaps over 1.5 eV in r²SCAN, a main entry was typically 16% from the measured one and 0.6 to 1.3 times it, but three or four times off against films of AlN and GaN, and other entries were rougher."}, "notes": ["r is in Voigt's notation, with x, y and z along a, b and c. Symmetry gives the entries that aren't listed, and all change sign in the inverted crystal.", "Each largest value is over all polarisations of the light and directions of the field. The field's sense, which isn't given, is the one that makes r positive, and its parts' signs follow that.", "A field E changes the refractive index n by −n³rE/2.", "The remaining notes are on the crystal's structure and ground state.", "The gap in r²SCAN is typically 20 to 30% too narrow, by our tests."], "structure": {"cell": {"a": 7.817, "b": 23.376, "c": 10.769}, "sites": [["Cd", "16b", 0.0056, 0.172, 0], ["Be", "8a", 0, 0, 0.0007], ["Be", "8a", 0, 0, 0.4989], ["Be", "16b", 0.0016, 0.1649, 0.4972], ["Se", "16b", 0.0033, 0.2635, 0.1389], ["Se", "16b", 0.0268, 0.4243, 0.6218], ["Se", "16b", 0.0283, 0.082, 0.6102]], "relaxed_in": "r²SCAN", "starting_structure": "a calculated one from the Alexandria database"}, "values": {"largest_r_pm_per_V": 1.36, "largest_n3r_pm_per_V": 19.7, "largest_n3r_over_the_permittivity_along_the_field_pm_per_V": 2.22, "of_the_largest_r": {"light_polarised": "at θ = 57° from z and φ = 90° from x", "field": "at θ = 45° from z and φ = 90° from x", "electrons_part_pm_per_V": 1.39, "ions_part_pm_per_V": -0.03, "clamped_permittivity_along_the_field": 8.85, "vibrations_that_give_most": [{"frequency_cm-1": 87, "part_pm_per_V": 0.27, "kinetic_energy": "56% on Se and 39% on Cd"}]}, "r_pm_per_V": {"r13": 1.26, "r23": -1.24, "r42": -1.07, "r51": 0.89, "r33": -0.24}, "electrons_parts_pm_per_V": {"r13": 1.14, "r23": -1.18, "r42": -1.22, "r51": 1.19, "r33": -0.06}, "ions_parts_pm_per_V": {"r13": 0.12, "r23": -0.06, "r42": 0.15, "r51": -0.3, "r33": -0.17}, "refractive_indices_for_light_polarised": {"along a": 2.465, "along b": 2.449, "along c": 2.412}}, "ground_state": {"method": "r²SCAN", "program": "dft", "energy_above_hull_meV_per_atom": 52, "magnetic_order": "none"}, "notes_on_the_results": {"notes": ["The electrons' response keeps r²SCAN's own gap, which is about 2.9 eV on its k-mesh, though a mesh can miss the band edges. The cell is clamped, as above its acoustic resonances, so the part that a piezoelectric strain adds is left out.", "The product n³r is largest for about the same light and field as r.", "The ratio of n³r to the clamped permittivity along the field is largest for about the same light and field as r."]}, "run_times": {"this_property": ["r²SCAN DFPT Raman tensors and χ⁽²⁾ with their ground state (24 atoms, 4×4×4 k-mesh, 6×6×6 k-mesh for the density and further k-points of its own for the field's response): 11 min on 16 vCPUs (Intel Xeon).", "r²SCAN DFPT Γ-point phonons, permittivity and Born charges with their ground state (24 atoms, 32 k-points, further k-points of its own for the field's response): 3.4 min on 16 vCPUs (AMD EPYC).", "Together these used 3.8 vCPU-hours."]}}